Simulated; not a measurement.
{"material": "amorphous SiO₂/largely crystalline HfO₂ with an oxide layer of 75% W and 25% Lu", "family": "dipole layers between amorphous silica and largely crystalline hafnia", "design": {"dopant": "Lu", "codopant": "W", "share": 75}, "added_cations_1e14_per_cm2": {"Lu": 1.81, "W": 5.44}, "method": "Learned potentials made this structure. NEP89 quenched the two films, and PET-MAD relaxed them, and then, with every mass set to 25 u, melted the middle of the stack at 5000 K, held it at 3200 K for 4.5 ps, cooled it to 1400 K in 9 ps and then to 100 K, and relaxed it. r²SCAN at 500 eV (PAW, Γ point, dipole correction) then relaxed it for up to 12 steps, towards 0.12 eV/Å. Atoms tagged 0 stayed where the potentials put them, and those tagged 2 moved as one body. The undoped stacks' and crystalline oxides' values were calculated beforehand in the DFT code, with the same PAW files. A threshold shift is the vacuum step of a blank, which is the same stack with a layer of HfO₂, less this stack's.", "check_against_measurements": "This method missed its check: for six elements, differences between mean shifts were 0.32 V off, where 0.25 was allowed and predicting no change gives 0.44. That supports a large change's direction, and not its size. The other quantities are unchecked. No measured shift was compared for Lu. No measured shift was compared for W.", "limits": "There is no silicon channel, gate metal or fixed charge, and the layer was put at the interface by hand. The potentials have no explicit long-range electrostatics. PET-MAD's energies favour large dipoles more than r²SCAN's do, so it probably exaggerates differences between layers. The slab's free faces can set its gap. The melt's height is fixed by an assumed volume for each oxide, which the added thickness mostly repeats.", "note": "This is one small glass. Its step scatters from glass to glass by 0.6 to 1.2 V, depending on the layer, so only the mean of many is a prediction. A state's shares are as the DFT code divides it among the atoms, and another division would give other shares.", "zero_of_the_shifts": "The blank only adds HfO₂ to HfO₂, which should shift nothing, yet its vacuum step lies 0.26 ± 0.05 V from that of the stack with no layer, for an unknown cause. So the zero of these shifts is unsure by about that much, and those from the blank were mostly more negative than the measured ones. This layer's mean shift is negative from the blank and positive from the stack with no layer, so the calculation doesn't show which way it moves a threshold.", "threshold_shift_of_all_cells_V": {"mean": -0.038, "standard_error": 0.074, "cells": 126, "mean_from_the_stack_with_no_layer": 0.243}, "r2SCAN": {"vacuum_step_hafnia_less_silica_eV": -2.356, "slab_gap_eV": 2.848, "highest_filled_state_shares": {"Si": 0.04, "O": 0.93, "Hf": 0.0, "W": 0.0, "Lu": 0.03}, "lowest_empty_state_shares": {"Si": 0.0, "O": 0.39, "Hf": 0.11, "W": 0.5, "Lu": 0.0}, "threshold_shift_V": 0.96, "largest_force_left_eV_per_angstrom": 0.105, "dopants": {"Lu": {"effective_coordination_number": 4.97, "oxygen_bond_angstrom": 2.208, "share_of_its_oxygens_on_Si": 0.5, "share_of_its_oxygens_on_Hf": 0.1}, "W": {"effective_coordination_number": 4.07, "oxygen_bond_angstrom": 1.802, "share_of_its_oxygens_on_Si": 0.19, "share_of_its_oxygens_on_Hf": 0.5}}, "Si_O_Si_bridges": 43, "oxygens_on_one_Si": 10, "O_O_bonds": 0}, "structure_from_the_learned_potentials": {"cell_angstrom": [10.5, 10.5, 30.0], "elements": "Si O O Si O O O O O O O O O O Si O O O O Si O Si O Si O O O Si O O Si O Si Si O O O O O Si O O Si Si Si Si Si O O O O O O Si Si O O O Si Si Si Si O O O O O O Si Si O O O O Hf O O Hf Hf O O Hf O O O O O Hf Hf O O Hf Hf O O Hf O O O O O Hf O O O Hf Hf Hf O O Hf O O O Hf O O O O O O O O Hf O Hf Hf Hf Hf O O O O O O O O Hf Hf Hf Hf O O O O O O O O O W O O O O O O O O W O O O O Lu W O Lu O W W W O", "tags": "10011111001101001000000010101101100110010001010000011001001111001111100122122122222111111222112121112121222112121222112211221121211122121222111111111111111111111111111111111", "positions_angstrom": [[5.304, 4.751, 9.505], [6.033, 1.217, 6.073], [3.886, 8.082, 8.389], [3.076, 3.225, 10.744], [0.099, 1.014, 12.362], [1.279, 6.471, 11.57], [9.942, 0.118, 9.834], [6.243, 3.431, 9.612], [4.447, 2.524, 7.8], [1.002, 2.716, 5.036], [5.296, 0.191, 14.321], [8.223, 2.051, 11.03], [8.086, 0.843, 7.759], [1.544, 7.969, 9.54], [3.244, 1.565, 8.329], [6.092, 9.52, 7.605], [1.693, 3.854, 11.144], [9.304, 9.105, 7.808], [6.905, 5.936, 5.802], [1.547, 9.244, 5.64], [5.449, 5.414, 8.052], [9.769, 4.477, 8.269], [0.288, 3.91, 7.169], [2.596, 6.413, 5.763], [7.836, 7.293, 11.16], [10.462, 9.365, 5.361], [7.594, 9.541, 9.804], [6.982, 0.121, 6.775], [1.714, 3.503, 16.151], [3.794, 4.346, 9.829], [2.14, 1.703, 5.651], [7.798, 4.57, 11.253], [4.547, 9.369, 11.621], [4.805, 9.402, 8.576], [7.857, 9.764, 5.707], [8.784, 3.38, 8.908], [3.317, 8.253, 11.602], [8.753, 5.523, 7.579], [1.642, 5.239, 5.165], [5.922, 0.014, 15.781], [5.622, 3.816, 5.9], [9.032, 7.354, 5.744], [8.516, 5.862, 6.015], [7.5, 8.882, 11.3], [4.952, 2.414, 6.249], [10.074, 10.318, 11.428], [9.152, 8.893, 6.173], [4.192, 6.049, 5.744], [2.104, 0.169, 5.099], [2.278, 7.878, 5.058], [9.487, 4.816, 5.154], [2.846, 1.894, 9.841], [0.845, 9.192, 11.683], [5.515, 5.344, 6.416], [2.284, 7.912, 8.14], [5.016, 9.668, 10.116], [2.138, 6.531, 7.318], [2.01, 1.713, 7.287], [8.724, 10.217, 8.838], [1.776, 7.925, 11.13], [0.593, 5.04, 11.119], [7.761, 3.28, 10.159], [3.814, 0.082, 8.167], [1.738, 9.137, 7.244], [0.047, 5.151, 9.557], [8.731, 9.629, 12.056], [5.691, 5.875, 10.625], [6.413, 2.158, 12.942], [7.01, 5.961, 11.554], [0.465, 4.179, 5.579], [3.65, 2.209, 5.302], [6.076, 8.97, 12.136], [7.44, 10.028, 24.897], [2.192, 3.017, 24.915], [7.128, 8.1, 17.553], [2.192, 10.022, 24.902], [4.635, 6.514, 24.964], [5.248, 8.065, 20.453], [6.064, 3.017, 23.423], [9.879, 3.021, 24.961], [7.439, 3.025, 24.891], [0.819, 10.023, 23.431], [9.881, 6.524, 24.954], [7.357, 7.745, 19.638], [3.915, 2.819, 12.067], [8.243, 4.283, 14.424], [10.228, 8.344, 20.045], [10.141, 3.438, 19.766], [2.351, 5.122, 20.772], [2.192, 6.524, 24.913], [4.635, 3.012, 24.959], [0.821, 3.024, 23.44], [1.873, 8.316, 20.735], [0.462, 1.417, 19.54], [10.204, 4.772, 23.145], [1.997, 1.345, 20.789], [2.228, 8.27, 22.951], [8.742, 10.423, 20.225], [0.504, 8.667, 16.947], [3.455, 6.772, 20.408], [7.476, 8.272, 22.946], [3.191, 2.013, 16.173], [10.203, 8.273, 23.139], [9.065, 5.128, 20.166], [2.231, 4.775, 22.958], [8.734, 8.272, 24.528], [3.484, 1.265, 24.536], [7.301, 4.688, 20.809], [9.962, 3.567, 17.796], [7.478, 4.78, 22.942], [10.33, 9.991, 18.676], [4.635, 10.015, 24.961], [8.495, 2.713, 20.579], [9.881, 10.022, 24.954], [8.731, 1.272, 24.525], [7.475, 1.273, 22.939], [6.388, 9.772, 21.276], [6.161, 6.381, 21.357], [10.203, 1.276, 23.141], [4.948, 1.266, 23.14], [8.633, 9.289, 17.679], [1.799, 9.354, 18.98], [4.953, 4.768, 23.148], [3.484, 8.264, 24.537], [3.703, 9.336, 20.546], [3.647, 10.079, 18.372], [8.731, 4.772, 24.528], [8.488, 8.59, 20.943], [6.066, 10.018, 23.429], [1.108, 3.199, 21.274], [3.611, 1.291, 19.62], [3.686, 3.617, 20.529], [2.228, 1.277, 22.951], [4.952, 8.266, 23.146], [6.118, 2.951, 21.339], [7.441, 6.524, 24.907], [4.712, 2.794, 14.867], [0.822, 6.523, 23.436], [6.07, 6.518, 23.434], [3.487, 4.766, 24.541], [7.228, 1.191, 20.788], [6.269, 8.986, 16.039], [1.136, 10.117, 21.41], [6.061, 4.389, 19.191], [9.166, 6.968, 14.039], [10.037, 0.955, 17.203], [6.118, 1.568, 19.154], [6.669, 6.099, 13.17], [3.333, 8.674, 16.775], [1.031, 6.515, 21.378], [1.877, 7.913, 16.172], [5.294, 8.649, 18.549], [2.048, 6.182, 16.764], [7.39, 0.792, 15.782], [2.342, 0.698, 17.287], [4.846, 0.622, 16.844], [1.312, 4.791, 19.022], [9.635, 2.162, 14.763], [4.125, 3.208, 17.752], [9.24, 0.724, 15.651], [10.133, 5.551, 16.111], [2.711, 1.324, 14.402], [1.875, 8.329, 14.441], [7.37, 6.496, 16.306], [1.611, 10.352, 13.504], [4.789, 1.778, 13.388], [10.153, 10.04, 14.721], [9.018, 2.92, 12.79], [10.107, 4.551, 12.25], [4.911, 2.973, 19.303], [0.75, 4.671, 17.082], [7.892, 5.989, 14.598], [3.86, 0.147, 12.339]]}, "structure_after_r2SCAN": {"cell_angstrom": [10.5, 10.5, 30.0], "elements": "Si O O Si O O O O O O O O O O Si O O O O Si O Si O Si O O O Si O O Si O Si Si O O O O O Si O O Si Si Si Si Si O O O O O O Si Si O O O Si Si Si Si O O O O O O Si Si O O O O Hf O O Hf Hf O O Hf O O O O O Hf Hf O O Hf Hf O O Hf O O O O O Hf O O O Hf Hf Hf O O Hf O O O Hf O O O O O O O O Hf O Hf Hf Hf Hf O O O O O O O O Hf Hf Hf Hf O O O O O O O O O W O O O O O O O O W O O O O Lu W O Lu O W W W O", "tags": "10011111001101001000000010101101100110010001010000011001001111001111100122122122222111111222112121112121222112121222112211221121211122121222111111111111111111111111111111111", "positions_angstrom": [[5.381, 4.737, 9.514], [6.033, 1.217, 6.073], [3.886, 8.082, 8.389], [3.134, 3.174, 10.787], [0.202, 0.939, 12.419], [1.334, 6.422, 11.573], [9.984, 0.078, 9.863], [6.329, 3.424, 9.646], [4.447, 2.524, 7.8], [1.002, 2.716, 5.036], [5.493, 0.119, 14.386], [8.36, 2.086, 11.082], [8.086, 0.843, 7.759], [1.55, 7.961, 9.546], [3.244, 1.565, 8.329], [6.092, 9.52, 7.605], [1.742, 3.822, 11.126], [9.304, 9.105, 7.808], [6.905, 5.936, 5.802], [1.547, 9.244, 5.64], [5.449, 5.414, 8.052], [9.769, 4.477, 8.269], [0.288, 3.91, 7.169], [2.596, 6.413, 5.763], [7.942, 7.301, 11.157], [10.462, 9.365, 5.361], [7.62, 9.564, 9.822], [6.982, 0.121, 6.775], [2.131, 3.483, 16.251], [3.898, 4.3, 9.925], [2.14, 1.703, 5.651], [7.924, 4.616, 11.206], [4.6, 9.289, 11.62], [4.805, 9.402, 8.576], [7.857, 9.764, 5.707], [8.825, 3.345, 8.896], [3.363, 8.184, 11.595], [8.753, 5.523, 7.579], [1.642, 5.239, 5.165], [6.196, -0.07, 15.806], [5.622, 3.816, 5.9], [9.032, 7.354, 5.744], [8.516, 5.862, 6.015], [7.569, 8.878, 11.298], [4.952, 2.414, 6.249], [10.152, 10.27, 11.455], [9.152, 8.893, 6.173], [4.192, 6.049, 5.744], [2.104, 0.169, 5.099], [2.278, 7.878, 5.058], [9.487, 4.816, 5.154], [2.883, 1.869, 9.857], [0.904, 9.13, 11.725], [5.515, 5.344, 6.416], [2.284, 7.912, 8.14], [5.01, 9.675, 10.125], [2.138, 6.531, 7.318], [2.01, 1.713, 7.287], [8.751, 10.227, 8.841], [1.818, 7.872, 11.122], [0.639, 5.0, 11.111], [7.856, 3.291, 10.191], [3.814, 0.082, 8.167], [1.738, 9.137, 7.244], [0.054, 5.134, 9.57], [8.791, 9.616, 12.084], [5.784, 5.892, 10.607], [6.452, 2.02, 12.827], [7.109, 5.968, 11.527], [0.465, 4.179, 5.579], [3.65, 2.209, 5.302], [6.13, 8.903, 12.114], [7.907, 9.825, 25.052], [2.659, 2.814, 25.07], [7.434, 8.007, 17.598], [2.659, 9.819, 25.058], [5.103, 6.311, 25.119], [5.634, 7.916, 20.566], [6.532, 2.814, 23.578], [10.347, 2.818, 25.116], [7.907, 2.822, 25.046], [1.286, 9.82, 23.586], [10.348, 6.321, 25.11], [7.724, 7.589, 19.685], [3.895, 2.698, 12.144], [8.378, 4.19, 14.476], [10.63, 8.161, 20.119], [10.588, 3.295, 19.91], [2.802, 4.963, 20.919], [2.659, 6.321, 25.068], [5.103, 2.809, 25.114], [1.289, 2.821, 23.595], [2.29, 8.155, 20.858], [0.812, 1.253, 19.696], [10.672, 4.569, 23.3], [2.354, 1.082, 20.915], [2.695, 8.067, 23.106], [9.133, 10.21, 20.322], [0.9, 8.586, 17.156], [3.877, 6.642, 20.529], [7.944, 8.069, 23.101], [3.509, 1.931, 16.267], [10.67, 8.07, 23.294], [9.531, 4.983, 20.419], [2.698, 4.572, 23.113], [9.202, 8.07, 24.683], [3.951, 1.062, 24.691], [7.745, 4.507, 20.957], [10.411, 3.503, 17.948], [7.945, 4.577, 23.097], [10.671, 9.871, 18.781], [5.102, 9.812, 25.116], [8.913, 2.542, 20.646], [10.348, 9.82, 25.109], [9.198, 1.069, 24.68], [7.942, 1.07, 23.094], [6.831, 9.58, 21.433], [6.633, 6.228, 21.495], [10.671, 1.072, 23.296], [5.415, 1.062, 23.295], [8.956, 9.173, 17.735], [2.21, 9.373, 19.196], [5.421, 4.566, 23.304], [3.951, 8.061, 24.692], [4.114, 9.209, 20.743], [4.052, 10.06, 18.505], [9.199, 4.569, 24.683], [8.879, 8.353, 21.016], [6.533, 9.815, 23.584], [1.598, 2.99, 21.403], [4.013, 1.23, 19.832], [4.276, 3.659, 20.619], [2.695, 1.074, 23.106], [5.419, 8.063, 23.301], [6.574, 2.761, 21.5], [7.908, 6.32, 25.062], [4.901, 2.719, 14.857], [1.289, 6.32, 23.592], [6.538, 6.316, 23.589], [3.954, 4.562, 24.696], [7.661, 1.007, 20.918], [6.548, 8.908, 16.108], [1.493, 9.892, 21.591], [6.632, 4.158, 19.268], [9.316, 6.812, 14.11], [10.322, 0.861, 17.349], [6.516, 1.347, 19.308], [6.779, 6.055, 13.155], [3.668, 8.667, 16.917], [1.477, 6.35, 21.535], [2.247, 7.833, 16.333], [5.658, 8.576, 18.68], [2.496, 6.138, 17.021], [7.673, 0.691, 15.789], [2.719, 0.696, 17.508], [5.186, 0.557, 16.924], [1.752, 4.665, 19.199], [9.93, 2.096, 14.893], [4.571, 3.063, 17.873], [9.526, 0.656, 15.781], [10.604, 5.533, 16.273], [2.872, 1.149, 14.584], [2.174, 8.253, 14.603], [7.56, 6.386, 16.337], [1.774, 10.232, 13.568], [4.879, 1.661, 13.399], [10.402, 9.94, 14.859], [9.246, 2.809, 12.856], [10.195, 4.503, 12.283], [5.379, 2.835, 19.41], [1.189, 4.625, 17.239], [7.98, 5.89, 14.597], [3.926, 0.019, 12.44]]}, "run_times": ["melt and quench of 2 cells with the learned potential PET-MAD, 64 runs (173 atoms): 2,756 to 6,761 s each on 4 vCPUs (AMD EPYC, Intel Xeon).", "r²SCAN relaxation, 127 runs (173 atoms): 136 to 1,190 s each on 16 vCPUs (AMD EPYC, Intel Xeon).", "HSE06 single point, 4 runs (173 atoms): 491 to 932 s each on 16 vCPUs (AMD EPYC, Intel Xeon)."]}